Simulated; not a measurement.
{"formula": "YTi2Pt9", "space_group": "P4/mmm", "property": "Bader charges", "method": {"name": "r²SCAN, with Bader's analysis of the density", "program": "our DFT code", "known_error": "In our tests on over 100 crystals, our DFT code's and VASP's mean charges of an element differed by 0.01 e in the median, and by about 0.3 e at most, in perchlorates, where our DFT code's match a calculation with all the electrons."}, "notes": ["Sites are numbered by element in the order of the structure's list, and are given only where an element's atoms differ by 0.05 e or more.", "A Bader charge is not an oxidation state: in a salt it's usually smaller, and in an alloy it also counts how the atoms share the space.", "Our own script averages the atoms' charges, and gives any maximum of the density on a bond between two like atoms of a non-metal or metalloid to those atoms.", "Electrons between the atoms, as in an electride, count as an atom's unless the density has a maximum there.", "The values leave out spin–orbit coupling."], "structure": {"cell": {"a": 3.981, "c": 11.928}, "sites": [["Y", "1a", 0, 0, 0], ["Ti", "2g", 0, 0, 0.3353], ["Pt", "1c", 0.5, 0.5, 0], ["Pt", "2e", 0, 0.5, 0.5], ["Pt", "2h", 0.5, 0.5, 0.34], ["Pt", "4i", 0, 0.5, 0.1809]], "relaxed_in": "r²SCAN", "starting_structure": "a calculated one from the Alexandria database"}, "values": {"mean_charges_e": {"Y": 1.8, "Ti": 1.71, "Pt": -0.58}, "charges_of_unlike_sites_e": {"Pt1": -0.7, "Pt2": -0.56, "Pt3": -0.51, "Pt4": -0.59}, "mean_basin_volumes_Å3": {"Y": 12.1, "Ti": 8.8, "Pt": 17.7}}, "ground_state": {"method": "r²SCAN", "program": "our DFT code", "energy_above_hull_meV_per_atom": 0, "magnetic_order": "none"}, "run_times": {"this_property": ["Our DFT code, r²SCAN single point with Bader charges (12 atoms, 486 k-points): 44 s on 4 vCPUs (AMD EPYC)."]}}